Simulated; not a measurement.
{"title": "Selective deposition: binding and first reactions of Ru(EtCp)₂ [bis(ethylcyclopentadienyl)ruthenium] on amorphous Si₃N₄ with 4.3 F and 4.3 NH per nm²", "notation": "A star marks what is bound to the surface. EtCp is ethylcyclopentadienyl.", "series": [{"series": "Selective deposition: Ru(EtCp)₂ [bis(ethylcyclopentadienyl)ruthenium] on each surface", "what_changes": "the surface"}, {"series": "Selective deposition: each precursor on amorphous Si₃N₄ with 4.3 F and 4.3 NH per nm²", "what_changes": "the precursor"}], "method": {"slab": "The slab was cut from a glass that learned NEP potentials quenched from the melt, and that r²SCAN+rVV10 relaxed to zero stress. Its lower part is held, and the cut bonds there are capped with H. The learned PET-MAD-S 1.6 annealed both the glass and the slab's top, and r²SCAN+rVV10 then chose among several forms. For this record DFT relaxed all but the 39 held atoms of the slab's 95 (Si₃₁N₄₁H₁₈F₅), in a periodic cell of 10.73 by 10.87 Å at 87° (1.16 nm²) that is 30 Å high.", "dft": "Plane-wave PAW DFT, with a cutoff of 570 eV (around which the plane waves fade out), the Γ point alone, Gaussian smearing of 0.01 eV and a dipole correction. Each gas is one molecule in a box, at the same cutoff. Structures were converged on r²SCAN+rVV10's own forces, to 0.03 eV/Å unless a doubt says otherwise, by our optimiser, in which a learned potential only chooses the next point. Each energy is then a single point with a search for lower electronic states, magnetic ones included. The values in HSE06-D3(BJ), optB88-vdW, rev-vdW-DF2 and ωB97M-V are such single points on r²SCAN+rVV10's structures, and not those methods' own minima or saddles.", "search_for_poses": "Poses of the whole molecule were proposed by the learned potential PET-MAD-S 1.6.0 and another learned potential, from 240 starts and by brief heating. DFT relaxed 7 of the lowest. The bound state is the lowest that stayed whole, of those and of the reactions' own starts, and a lower one may exist.", "search_for_reactions": "The sorts of reaction were chosen by rule, from the molecule's groups and the face's sites. Each was searched with the potential PET-MAD (PET-MAD-S 1.6, learned from r²SCAN without spin), with D3(BJ) added, from many docked starts at a few sites of each kind and from the lowest poses, by climbing from half-made bonds and by driving them. A second search with a learned potential proposed further paths. DFT followed the likeliest paths of the likeliest sorts, going by their tops and by how firmly their products are held. A product is its own path's, and a lower one may lie at another site. A saddle has a negative curvature in DFT, and was followed down on both sides. No barrier was searched for between the gas, the bound state and a path's own start. A lower path, or another reaction altogether, may exist.", "warnings": "The optimiser's points go through the program's interface for dynamics, which can warn of a trajectory's energy whenever the search jumps to an unrelated structure. A real change of electronic state at a given structure shows against its single point, and is then listed as a doubt.", "states": "All of these are r²SCAN+rVV10's, unless a key names another method. An atom's number is its place in the cell, and a bonded neighbour is any atom within about 1.3 times the sum of the covalent radii, which at a saddle can be a mere contact. Energies count from the surface before the step, with any arriving gas far away. An imaginary wavenumber is from DFT's curvature along a direction that the optimiser's model gave, so its size is a lower limit. A slab's gap and edges are those of the whole thin slab at its k-points, surface states and underside included, so they aren't the material's own. Where a molecule has no bound empty level, its LUMO is a state of its box. The dipole is the whole cell's, and is positive where its positive end is on top. Lists of vibrations hold the other atoms still, and so can give a smaller imaginary one. Positions are those of the molecule and the atoms that hold it, with the vacuum along +z."}, "known_errors": ["This method's transition states missed our check against measurements: r²SCAN+rVV10 put 18 of 19, mostly of small molecules on silicon and metals, lower against the gas than experiments do, and was off by 0.38 eV on average (76% of their mean size, or 3.7 decades in a rate at 250 °C), and rev-vdW-DF2 by 0.30 eV (59%). A second check judged r²SCAN+rVV10's mean errors by pass marks that we fixed beforehand. Its measurements are mostly of small molecules, and its desorptions mostly of weakly bound ones, near 200 K. The 55 free-energy barriers to desorption from metals were 22% off, mostly too high, which passes, but is no better than guessing one value for all (rev-vdW-DF2 was 30% off, mostly too low, and misses). Without Au and Ag r²SCAN+rVV10's error is 32%, which would miss. The 31 on bare oxides and graphite were 18% off, which passes (rev-vdW-DF2 was 29% off, and misses). The 20 prefactors of desorption were 1.5 decades off, mostly too high, which only just passes, but is no better than guessing one value for all. The 16 free-energy barriers to a first reaction on metals were 26% off, mostly too low, which misses (rev-vdW-DF2 was 26% off, mostly too low, and misses). The 14 free-energy barriers to a layer's decomposition on metals were 51% off, mostly too high, which misses, and is no better than guessing one value for all (rev-vdW-DF2 was 50% off, and misses). The worst was four times too high, in a perfect layer that left its fragments no free site, and 3 more layers gave no value. The 10 chances that a precursor reacts at a collision were 4.2 decades off, too high in 8, which misses, and is no better than guessing one value for all (rev-vdW-DF2 was 4.0 decades off, too high in 8, and misses). About half of those references are our estimates from the dose that saturates a face, whereas the calculation is for its best site. The 12 chances that H₂ or CH₄ reacts at a collision with a metal were 1.6 decades off, too high in 12, which passes (rev-vdW-DF2 was 1.0 decades off, too high in 10, and passes). The 43 full layers' densities were 27% off, which misses. On metals the outcome was right for 42 of 43 molecules that react on heating, and 18 of 27 that leave whole, which misses. Another 5 of its slowest cases hadn't ended. No rate was checked for a precursor of Mo, Ru or Hf, on a native oxide, or for any precursor on a layer.", "In r²SCAN+rVV10, 39 bound states moved by 0.02 eV on average (1% of the binding), and by 0.2 eV at most. The tops of 34 fastest reactions moved by 0.11 eV (11% of the barrier): four were lower by 0.1 to 0.5 eV, and three were higher, the worst by 0.8 and 1.2 eV. Once a slower reaction's top fell by 0.5 eV, which made it the fastest. Both searches share their potentials and their rules for sites, so they can miss the same path.", "Outside the rates, energies are electronic ones, extrapolated to no smearing, with no zero-point, thermal or entropy terms and no spin–orbit coupling. They hold for this slab and coverage, and the slab's size wasn't varied for this case.", "The face is one ideal slab, without steps, defects or impurities other than any that its description names, and it carries one such molecule in each cell.", "These are calculated steps on ideal slabs, and no forecast of whether or where a film grows, even where the methods agree. A rule that we built on such steps called 22 of 50 published cases of selective deposition rightly (44%), where always saying “no selectivity” gets 25.", "The fluorinated Si₃N₄ slab isn't in its lowest form. The values here count from the slab as it was prepared, unless they say otherwise."], "doubts": ["This is one patch of 1.2 nm² of one glass, whose sites differ from each other and from other patches'. Its top has tetrahedra that share an edge, which may be unusually reactive.", "Some of these results are doubtful; see the notes after them."], "binding": {"value": {"quantity": "adsorption energy, which is negative where it binds. With its sign turned it's the barrier to desorption, if none lies in the way of adsorption", "eV": {"r²SCAN+rVV10": -0.87, "HSE06-D3(BJ)": -1.0, "optB88-vdW": -1.07, "rev-vdW-DF2": -0.76, "ωB97M-V": -0.98}, "agreement": "The slab's 5 methods with dispersion agree on the sign, and span 0.31 eV, or 36% of r²SCAN+rVV10's value."}, "relaxed_poses_above_the_lowest_in_r²SCAN+rVV10_eV": "0.00, 0.05, 0.07, 0.09, 0.15, 0.24, 2.31. These are the relaxations' own energies, before any search for a lower magnetic state.", "held_by": "no bond or hydrogen bond, going by distances", "shortest_distances_Å": {"its H to the face's F": 2.35}, "states": {"the surface alone": {"bonded_neighbours_Å": {"Si69": "N72 1.73, N50 1.73, N70 1.74, N57 1.78, Si59 2.40", "F95": "Si71 1.58"}, "bader_charges_e": {"Si69": 3.18, "F95": -0.87}, "gap_eV": {"r²SCAN+rVV10": 4.07, "HSE06-D3(BJ)": 4.98}, "band_edges_from_the_vacuum_eV": {"r²SCAN+rVV10": {"highest_filled": -6.24, "lowest_empty": -2.17}, "HSE06-D3(BJ)": {"highest_filled": -6.92, "lowest_empty": -1.94}}, "dipole_e_Å": -0.63}, "the free molecule": {"bonded_neighbours_Å": {"Ru96": "10 C at 2.18 to 2.19", "H104": "C97 1.08", "H124": "C116 1.09"}, "bader_charges_e": {"Ru96": 0.66, "H104": 0.04, "H124": -0.02}, "homo_lumo_gap_eV": {"r²SCAN+rVV10": 4.26, "HSE06-D3(BJ)": 5.01}}, "the bound molecule": {"bonded_neighbours_Å": {"Si69": "N72 1.73, N50 1.73, N70 1.74, N57 1.78, Si59 2.39", "F95": "Si71 1.58", "Ru96": "10 C at 2.17 to 2.19", "H104": "C97 1.08", "H124": "C116 1.09"}, "bader_charges_e": {"Si69": 3.18, "F95": -0.87, "Ru96": 0.67, "H104": 0.02, "H124": 0.01, "sum over the atoms from the gas": 0.03}, "gap_eV": {"r²SCAN+rVV10": 2.88, "HSE06-D3(BJ)": 3.86}, "dipole_e_Å": -0.48}}, "vibrations": {"method": "r²SCAN+rVV10, harmonic, with imaginary wavenumbers written as negative", "moving_atoms": "C14H18Ru", "zero_point_energy_less_the_reactants_eV": 0.01, "wavenumbers_per_cm": [3227, 3226, 3219, 3216, 3207, 3202, 3201, 3186, 3129, 3101, 3095, 3079, 3053, 3035, 3032, 3018, 3001, 2980, 1500, 1498, 1492, 1484, 1482, 1480, 1471, 1468, 1417, 1415, 1400, 1394, 1391, 1384, 1375, 1374, 1333, 1328, 1285, 1281, 1248, 1242, 1229, 1220, 1092, 1075, 1071, 1065, 1064, 1056, 1052, 1044, 1034, 1023, 987, 972, 914, 911, 892, 888, 866, 851, 841, 839, 833, 824, 815, 800, 792, 786, 678, 639, 614, 608, 603, 601, 489, 472, 446, 426, 397, 382, 345, 336, 286, 251, 240, 220, 198, 168, 117, 99, 89, 82, 62, 50, 44, 38, 31, 18, 12]}, "positions_Å": "N50 0.96 9.68 11.62; N57 3.02 8.00 12.14; Si59 -0.09 8.57 12.43; Si69 2.13 9.36 12.86; N70 2.92 10.84 13.32; Si71 1.86 12.25 13.21; N72 0.86 8.78 13.88; F95 1.36 12.63 14.66; Ru96 3.98 5.98 16.90; C97 4.21 7.54 15.40; C98 5.24 7.70 16.38; C99 5.55 8.94 17.15; C100 6.53 9.85 16.40; C101 6.02 6.50 16.37; C102 5.49 5.61 15.38; C103 4.36 6.25 14.79; H104 3.44 8.27 15.19; H105 4.62 9.49 17.35; H106 5.97 8.67 18.12; H107 7.45 9.31 16.17; H108 6.77 10.74 16.98; H109 6.09 10.18 15.45; H110 6.89 6.31 16.98; H111 5.87 4.63 15.14; H112 3.70 5.84 14.04; C113 2.25 4.70 17.23; C114 3.40 4.11 17.86; C115 3.99 2.76 17.58; C116 3.75 2.26 16.16; C117 3.86 5.03 18.85; C118 3.01 6.18 18.84; C119 2.01 5.97 17.84; H120 1.68 4.27 16.43; H121 5.06 2.80 17.79; H122 3.56 2.04 18.29; H123 4.14 2.97 15.43; H124 2.68 2.14 15.96; H125 4.23 1.30 15.99; H126 4.71 4.88 19.50; H127 3.10 7.04 19.48; H128 1.22 6.65 17.58"}, "reactions": [{"sort": "exchange of its EtCp with the face's N–H", "equation": "N–H* + Ru(EtCp)₂ → N–Ru(EtCp)* + EtCpH", "reacting_bonds": {"where_the_path's_search_began": "at an NH bonded to two Si, with that group's own hydrogen", "bonds_to_form": ["H90–C119", "Ru96–N72"], "bonds_to_break": ["N72–H90"], "bonds_free_to_break_or_stay": ["Ru96–C113", "Ru96–C114", "Ru96–C117", "Ru96–C118", "Ru96–C119"]}, "outcome": "One saddle was found on the path.", "values": [{"quantity": "barrier, from the bound molecule to the highest saddle", "eV": {"r²SCAN+rVV10": 2.55, "HSE06-D3(BJ)": 2.71, "optB88-vdW": 2.45, "rev-vdW-DF2": 2.46, "ωB97M-V": 2.9}, "agreement": "The slab's 5 methods with dispersion span 0.45 eV, or 18% of r²SCAN+rVV10's value."}, {"quantity": "energy of the highest saddle, from the reactants apart", "eV": {"r²SCAN+rVV10": 1.68, "HSE06-D3(BJ)": 1.71, "optB88-vdW": 1.37, "rev-vdW-DF2": 1.7, "ωB97M-V": 1.92}, "agreement": "The slab's 5 methods with dispersion agree on the sign, and span 0.55 eV, or 33% of r²SCAN+rVV10's value."}, {"quantity": "reaction energy with all the products on the surface, from the reactants apart", "eV": {"r²SCAN+rVV10": 0.62, "HSE06-D3(BJ)": 0.67, "optB88-vdW": 0.31, "rev-vdW-DF2": 0.62, "ωB97M-V": 0.75}, "agreement": "The slab's 5 methods with dispersion agree on the sign, and span 0.44 eV, or 71% of r²SCAN+rVV10's value."}, {"quantity": "reaction energy with the by-product in the gas, from the reactants apart", "eV": {"r²SCAN+rVV10": 2.42, "HSE06-D3(BJ)": 2.35, "optB88-vdW": 2.11, "rev-vdW-DF2": 2.34, "ωB97M-V": 2.48}, "agreement": "The slab's 5 methods with dispersion agree on the sign, and span 0.37 eV, or 15% of r²SCAN+rVV10's value."}, {"quantity": "desorption energy of the by-product, which includes the surface's relaxation afterwards, with no barrier searched for", "eV": {"r²SCAN+rVV10": 1.8, "HSE06-D3(BJ)": 1.68, "optB88-vdW": 1.8, "rev-vdW-DF2": 1.72, "ωB97M-V": 1.73}, "agreement": "The slab's 5 methods with dispersion agree on the sign, and span 0.12 eV, or 7% of r²SCAN+rVV10's value."}], "states": [{"state": "the path's start", "is": "a minimum", "energy_eV": -0.76, "lengths_Å": {"H90–C119": 2.64, "Ru96–N72": 3.7, "N72–H90": 1.02, "Ru96–C113": 2.18, "Ru96–C114": 2.19, "Ru96–C117": 2.17, "Ru96–C118": 2.19, "Ru96–C119": 2.19}, "bonded_neighbours_Å": {"N72": "H90 1.02, Si69 1.72, Si59 1.73", "H90": "N72 1.02", "Ru96": "10 C at 2.17 to 2.20", "C113": "H120 1.08, C119 1.43, C114 1.43, Ru96 2.18", "C114": "C113 1.43, C117 1.43, C115 1.50, Ru96 2.19", "C117": "H126 1.08, C118 1.43, C114 1.43, Ru96 2.17", "C118": "H127 1.08, C119 1.43, C117 1.43, Ru96 2.19", "C119": "H128 1.08, C118 1.43, C113 1.43, Ru96 2.19"}, "bader_charges_e": {"N72": -2.02, "H90": 0.43, "Ru96": 0.65, "C113": -0.15, "C114": -0.09, "C117": -0.12, "C118": -0.11, "C119": -0.13, "sum over the atoms from the gas": 0.04}, "gap_eV": {"r²SCAN+rVV10": 2.94, "HSE06-D3(BJ)": 3.91}, "dipole_e_Å": -0.4}, {"state": "the saddle", "is": "a saddle", "energy_eV": 1.68, "lengths_Å": {"H90–C119": 1.33, "Ru96–N72": 2.18, "N72–H90": 1.38, "Ru96–C113": 3.02, "Ru96–C114": 2.51, "Ru96–C117": 2.2, "Ru96–C118": 2.53, "Ru96–C119": 3.04}, "angles_deg": {"N72–H90–C119": 153, "Ru96–C119–H90": 57, "H90–N72–Ru96": 89, "C113–Ru96–N72": 68, "C114–Ru96–N72": 95, "C117–Ru96–N72": 108, "C118–Ru96–N72": 80, "C119–Ru96–N72": 58}, "imaginary_wavenumber_per_cm": 1239, "bonded_neighbours_Å": {"N72": "Si69 1.74, Si59 1.75, Ru96 2.18", "H90": "C119 1.33", "Ru96": "8 C at 2.11 to 2.53, N72 2.18", "C113": "H120 1.08, C114 1.39, C119 1.44", "C114": "C113 1.39, C117 1.45, C115 1.50, Ru96 2.51", "C117": "H126 1.08, C118 1.41, C114 1.45, Ru96 2.20", "C118": "H127 1.08, C117 1.41, C119 1.46, Ru96 2.53", "C119": "H128 1.08, H90 1.33, C113 1.44, C118 1.46"}, "bader_charges_e": {"N72": -2.05, "H90": 0.34, "Ru96": 0.78, "C113": -0.07, "C114": -0.1, "C117": -0.13, "C118": -0.11, "C119": -0.14}, "gap_eV": {"r²SCAN+rVV10": 2.18, "HSE06-D3(BJ)": 3.2}, "dipole_e_Å": -0.31}, {"state": "the path's end", "is": "a minimum", "energy_eV": 0.62, "lengths_Å": {"H90–C119": 1.08, "Ru96–N72": 2.13, "N72–H90": 2.48, "Ru96–C113": 2.27, "Ru96–C114": 2.19, "Ru96–C117": 2.12, "Ru96–C118": 2.2, "Ru96–C119": 2.77}, "bonded_neighbours_Å": {"N72": "Si69 1.70, Si59 1.71, Ru96 2.13", "H90": "C119 1.08", "Ru96": "9 C at 2.12 to 2.29, N72 2.13", "C113": "H120 1.08, C114 1.41, C119 1.51, Ru96 2.27", "C114": "C113 1.41, C117 1.44, C115 1.50, Ru96 2.19", "C117": "H126 1.08, C118 1.43, C114 1.44, Ru96 2.12", "C118": "H127 1.08, C117 1.43, C119 1.51, Ru96 2.20", "C119": "H90 1.08, H128 1.10, C118 1.51, C113 1.51"}, "bader_charges_e": {"N72": -2.11, "H90": 0.05, "Ru96": 0.9, "C113": -0.13, "C114": -0.09, "C117": -0.13, "C118": -0.1, "C119": 0.08}, "gap_eV": {"r²SCAN+rVV10": 2.71, "HSE06-D3(BJ)": 3.79}, "dipole_e_Å": 0.2}, {"state": "the surface after the step", "is": "a minimum", "lengths_Å": {"Ru96–N72": 1.95}, "bonded_neighbours_Å": {"N72": "Si69 1.73, Si59 1.74, Ru96 1.95", "Ru96": "N72 1.95, C97 2.06, C98 2.10, C103 2.10, C102 2.16, C101 2.16"}, "bader_charges_e": {"N72": -2.09, "Ru96": 0.72}, "gap_eV": {"r²SCAN+rVV10": 2.25, "HSE06-D3(BJ)": 3.41}, "band_edges_from_the_vacuum_eV": {"r²SCAN+rVV10": {"highest_filled": -4.58, "lowest_empty": -2.34}, "HSE06-D3(BJ)": {"highest_filled": -5.28, "lowest_empty": -1.87}}, "dipole_e_Å": -0.32}, {"state": "the leaving gas", "is": "a molecule of C₇H₁₀", "lengths_Å": {"H90–C119": 1.1}, "bonded_neighbours_Å": {"H90": "C119 1.10", "C113": "H120 1.08, C114 1.35, C119 1.50", "C114": "C113 1.35, C117 1.47, C115 1.49", "C117": "H126 1.08, C118 1.34, C114 1.47", "C118": "H127 1.08, C117 1.34, C119 1.50", "C119": "H128 1.10, H90 1.10, C118 1.50, C113 1.50"}, "bader_charges_e": {"H90": 0.02, "C113": -0.06, "C114": -0.03, "C117": -0.05, "C118": -0.05, "C119": 0.02}, "homo_lumo_gap_eV": {"r²SCAN+rVV10": 4.2, "HSE06-D3(BJ)": 5.06}}], "vibrations_at_its_top": {"method": "r²SCAN+rVV10, harmonic, with imaginary wavenumbers written as negative", "moving_atoms": "C14H19NRu", "zero_point_energy_less_the_reactants_eV": -0.15, "wavenumbers_per_cm": [3243, 3227, 3211, 3207, 3203, 3185, 3177, 3171, 3112, 3107, 3098, 3083, 3038, 3038, 3025, 3014, 2989, 2980, 1529, 1502, 1496, 1490, 1486, 1481, 1471, 1467, 1439, 1412, 1405, 1402, 1396, 1395, 1385, 1374, 1347, 1332, 1331, 1287, 1285, 1256, 1242, 1234, 1221, 1201, 1091, 1090, 1083, 1072, 1071, 1062, 1055, 1033, 1028, 1016, 990, 986, 937, 917, 913, 906, 893, 858, 845, 840, 834, 828, 823, 796, 788, 774, 764, 693, 645, 633, 624, 611, 593, 577, 478, 468, 444, 422, 399, 375, 353, 286, 267, 245, 243, 223, 192, 187, 169, 126, 109, 103, 88, 81, 73, 66, 51, 38, 35, 14, -1234]}, "positions_Å": {"the saddle": "Si59 -0.08 8.54 12.52; Si69 2.12 9.36 12.90; N72 0.93 8.64 13.95; H90 1.70 7.59 14.43; Ru96 0.41 9.17 16.00; C97 -1.62 9.67 15.81; C98 -1.36 9.22 17.15; C99 -1.99 8.07 17.85; C100 -2.51 6.98 16.92; C101 -0.42 10.15 17.72; C102 -0.09 11.13 16.74; C103 -0.85 10.86 15.56; H104 -2.29 9.17 15.12; H105 -1.27 7.64 18.56; H106 -2.82 8.45 18.46; H107 -3.33 7.34 16.30; H108 -2.87 6.12 17.48; H109 -1.72 6.64 16.25; H110 -0.01 10.09 18.72; H111 0.62 11.93 16.84; H112 -0.82 11.43 14.65; C113 3.24 8.13 15.78; C114 2.70 8.71 16.93; C115 3.27 9.84 17.73; C116 4.03 10.87 16.89; C117 1.59 7.88 17.34; C118 1.41 6.87 16.37; C119 2.45 7.01 15.36; H120 4.09 8.52 15.25; H121 2.47 10.34 18.28; H122 3.94 9.43 18.49; H123 3.38 11.29 16.12; H124 4.89 10.42 16.39; H125 4.40 11.68 17.52; H126 1.13 7.91 18.33; H127 0.71 6.06 16.42; H128 2.87 6.16 14.83", "the surface after the step": "Si59 -0.09 8.57 12.44; Si69 2.11 9.36 12.86; N72 0.86 8.76 13.88; Ru96 0.35 9.46 15.63; C97 -1.64 9.44 16.16; C98 -0.89 8.64 17.11; C99 -1.04 7.18 17.38; C100 -1.37 6.35 16.15; C101 0.03 9.53 17.76; C102 -0.12 10.84 17.22; C103 -1.15 10.80 16.23; H104 -2.43 9.07 15.52; H105 -0.11 6.82 17.84; H106 -1.83 7.05 18.14; H107 -2.33 6.64 15.72; H108 -1.43 5.29 16.40; H109 -0.59 6.47 15.39; H110 0.77 9.23 18.49; H111 0.49 11.70 17.45; H112 -1.47 11.63 15.63"}}, {"sort": "scission of its Ru–EtCp bond", "equation": "Ru(EtCp)₂ → Ru(EtCp)* + EtCp*, opening one of the face's Si–N bonds", "reacting_bonds": {"where_the_path's_search_began": "with the molecule's Ru brought to an NH bonded to two Si, and its C to a Si atom bonded to four N and one Si, across the bond between those", "bonds_to_form": ["Ru96–N72", "C102–Si69"], "bonds_to_break": ["Ru96–C97", "Ru96–C98", "Ru96–C101", "Ru96–C102", "Ru96–C103", "N72–Si69"]}, "outcome": "Three saddles were found on the path.", "values": [{"quantity": "barrier, from the bound molecule to the highest saddle", "eV": {"r²SCAN+rVV10": 2.97, "HSE06-D3(BJ)": 2.99, "optB88-vdW": 2.78, "rev-vdW-DF2": 2.88, "ωB97M-V": 3.15}, "agreement": "The slab's 5 methods with dispersion span 0.37 eV, or 12% of r²SCAN+rVV10's value."}, {"quantity": "energy of the highest saddle, from the reactants apart", "eV": {"r²SCAN+rVV10": 2.1, "HSE06-D3(BJ)": 2.0, "optB88-vdW": 1.7, "rev-vdW-DF2": 2.12, "ωB97M-V": 2.17}, "agreement": "The slab's 5 methods with dispersion agree on the sign, and span 0.47 eV, or 22% of r²SCAN+rVV10's value."}, {"quantity": "reaction energy with all the products on the surface, from the reactants apart", "eV": {"r²SCAN+rVV10": 1.86, "HSE06-D3(BJ)": 1.78, "optB88-vdW": 1.4, "rev-vdW-DF2": 1.79, "ωB97M-V": 1.93}, "agreement": "The slab's 5 methods with dispersion agree on the sign, and span 0.53 eV, or 28% of r²SCAN+rVV10's value."}], "notes": ["Where two minima follow each other on the path, the saddle between them wasn't located. They can differ in conformation or in bonding."], "states": [{"state": "saddle 3", "is": "a saddle", "energy_eV": 2.1, "lengths_Å": {"Ru96–N72": 2.03, "C102–Si69": 1.93, "Ru96–C97": 4.37, "Ru96–C98": 4.78, "Ru96–C101": 4.85, "Ru96–C102": 4.5, "Ru96–C103": 4.18, "N72–Si69": 2.44}, "angles_deg": {"C97–Ru96–N72": 51, "C98–Ru96–N72": 40, "C101–Ru96–N72": 24, "C102–Ru96–N72": 27, "C103–Ru96–N72": 46, "Si69–N72–Ru96": 134, "Ru96–C102–Si69": 66, "N72–Si69–C102": 81}, "imaginary_wavenumber_per_cm": 151, "bonded_neighbours_Å": {"Si69": "N70 1.80, N50 1.80, N57 1.84, C102 1.93", "N72": "H90 1.01, Si59 1.69, Ru96 2.03", "Ru96": "N72 2.03, N55 2.40, C117 2.10, C114 2.10, C118 2.12, C113 2.13, C119 2.20", "C97": "H104 1.08, C103 1.35, C98 1.46", "C98": "C101 1.36, C97 1.46, C99 1.49", "C101": "H110 1.08, C98 1.36, C102 1.48", "C102": "H111 1.10, C101 1.48, C103 1.48, Si69 1.93", "C103": "H112 1.08, C97 1.35, C102 1.48"}, "bader_charges_e": {"Si69": 3.02, "N72": -1.72, "Ru96": 0.72, "C97": -0.06, "C98": -0.04, "C101": -0.07, "C102": -0.61, "C103": -0.05, "sum over the atoms from the gas": -0.09}, "gap_eV": {"r²SCAN+rVV10": 2.28, "HSE06-D3(BJ)": 3.45}, "dipole_e_Å": -0.33, "other_bonds_since_the_reactants": "N55–Ru96 formed"}, {"state": "the path's end", "is": "a minimum", "energy_eV": 1.86, "lengths_Å": {"Ru96–N72": 1.95, "C102–Si69": 1.89, "Ru96–C97": 4.28, "Ru96–C98": 4.7, "Ru96–C101": 4.86, "Ru96–C102": 4.58, "Ru96–C103": 4.18, "N72–Si69": 3.14}, "bonded_neighbours_Å": {"Si69": "N50 1.74, N70 1.77, N57 1.80, C102 1.89", "N72": "H90 1.01, Si59 1.68, Ru96 1.95", "Ru96": "N72 1.95, N55 2.40, C117 2.10, C114 2.11, C118 2.14, C113 2.14, C119 2.22", "C97": "H104 1.08, C103 1.35, C98 1.46", "C98": "C101 1.36, C97 1.46, C99 1.49", "C101": "H110 1.08, C98 1.36, C102 1.48", "C102": "H111 1.11, C101 1.48, C103 1.49, Si69 1.89", "C103": "H112 1.08, C97 1.35, C102 1.49"}, "bader_charges_e": {"Si69": 3.08, "N72": -1.66, "Ru96": 0.72, "C97": -0.05, "C98": -0.04, "C101": -0.07, "C102": -0.69, "C103": -0.05, "sum over the atoms from the gas": -0.16}, "gap_eV": {"r²SCAN+rVV10": 2.47, "HSE06-D3(BJ)": 3.62}, "dipole_e_Å": -0.42, "other_bonds_since_the_reactants": "N55–Ru96 formed"}]}], "rates": {"about": "Rates are by transition-state theory, from each named method's energies on r²SCAN+rVV10's structures, with a value for each temperature. The spread is the range of the methods' logarithms. rev-vdW-DF2 and optB88-vdW are close kin, so their agreement shows little. Gases are ideal, with their translation, rigid rotation, symmetry number and spin. Calculated vibrations are r²SCAN+rVV10's harmonic ones, of the whole molecule and of the surface's light atoms that it engages. A small imaginary one counts as real, and any under 50 cm⁻¹ is raised to that. Estimated vibrations come from a rule of ours, which turns a gas's rigid motions into soft vibrations and is fitted to calculated ones, so their prefactors are only typical ones. On 919 calculated states, most of them outside that fit, it misses the free energy's thermal part by 12% on average (about 13-fold in a rate at 280 °C), and by far more with bulky ligands, so it's shifted to match a like calculated state where there is one. Every site is taken to cover 0.2 nm², to match the calculated one, to ignore its neighbours and to trap each molecule that strikes it while it's empty. Desorption follows from that by detailed balance. “At once” marks a constant over kT/h, about 10¹³ s⁻¹, where this theory fails and no spread is given. A reaction's rate is how fast an unreacted site is converted for good, if that were its only reaction. A product can fall back until its by-product leaves, or until a further step uses it up, which is assumed to take a second. Only the time that a site spends unreacted is counted, so a rate can exceed that step's. The rate includes the wait for a molecule, so it can't exceed the collisions, and methods that all reach that limit may still differ on the barrier. Tunnelling, other conformers and a weakly bound molecule's free gliding are left out, so the spread isn't the whole error. These are single steps on an ideal face, and not rates of growth.", "celsius": [150, 250, 350, 450], "gas_pressure_Pa": 10, "log10_collisions_with_a_site_per_second": [4.2, 4.1, 4.1, 4.1], "the_whole_molecule": {"vibrations": "calculated", "entropy_of_adsorption_J_per_mol_K_at_250_C_and_1_bar": -180, "desorption": {"log10_prefactor_per_second_at_250_C": 17.3, "arrhenius_activation_energy_eV_at_250_C": {"r²SCAN+rVV10": 0.76, "rev-vdW-DF2": 0.66, "optB88-vdW": 0.97, "HSE06-D3(BJ)": 0.89, "ωB97M-V": 0.87}, "log10_rate_constant_per_second": {"r²SCAN+rVV10": [8.2, 10.0, 11.1, 12.0], "rev-vdW-DF2": [9.5, 11.0, 12.0, 12.7], "optB88-vdW": [5.8, 8.0, 9.5, 10.6], "HSE06-D3(BJ)": [6.7, 8.8, 10.1, 11.1], "ωB97M-V": [6.9, 8.9, 10.2, 11.2], "spread": [3.7, 3.0, 2.5, 2.1]}}, "log10_share_of_sites_taken_if_it_did_not_react": {"r²SCAN+rVV10": [-4.0, -5.9, -7.1, -7.9], "rev-vdW-DF2": [-5.3, -6.9, -7.9, -8.6], "optB88-vdW": [-1.6, -3.9, -5.4, -6.5], "HSE06-D3(BJ)": [-2.5, -4.6, -6.0, -7.0], "ωB97M-V": [-2.7, -4.8, -6.2, -7.1], "spread": [3.7, 3.0, 2.5, 2.1]}}, "reactions": [{"equation": "N–H* + Ru(EtCp)₂ → N–Ru(EtCp)* + EtCpH", "note": "By r²SCAN+rVV10 at 150 °C its product mostly falls back, so its rate rests on the assumed further step, and would be higher if that is quicker.", "vibrations": "calculated", "over_its_transition_state_from_the_bound_molecule": {"log10_prefactor_per_second_at_250_C": 12.9, "arrhenius_activation_energy_eV_at_250_C": {"r²SCAN+rVV10": 2.42, "rev-vdW-DF2": 2.33, "optB88-vdW": 2.31, "HSE06-D3(BJ)": 2.57, "ωB97M-V": 2.77}, "log10_rate_constant_per_second": {"r²SCAN+rVV10": [-15.9, -10.4, -6.7, -4.0], "rev-vdW-DF2": [-14.9, -9.6, -6.0, -3.3], "optB88-vdW": [-14.7, -9.4, -5.8, -3.2], "HSE06-D3(BJ)": [-17.8, -11.9, -7.9, -5.0], "ωB97M-V": [-20.1, -13.8, -9.5, -6.4], "spread": [5.4, 4.4, 3.7, 3.2]}}, "log10_reverse_rate_constant_per_second": {"r²SCAN+rVV10": [3.0, 5.1, 6.5, 7.6], "rev-vdW-DF2": [2.9, 5.0, 6.4, 7.5], "optB88-vdW": [3.0, 5.1, 6.6, 7.6], "HSE06-D3(BJ)": [3.3, 5.3, 6.7, 7.8], "ωB97M-V": [1.7, 4.1, 5.7, 6.9], "spread": [1.6, 1.2, 1.0, 0.9]}, "desorption_of_its_by_product": {"log10_prefactor_per_second_at_250_C": 19.6, "arrhenius_activation_energy_eV_at_250_C": {"r²SCAN+rVV10": 1.66, "rev-vdW-DF2": 1.58, "optB88-vdW": 1.66, "HSE06-D3(BJ)": 1.54, "ωB97M-V": 1.59}, "log10_rate_constant_per_second": {"r²SCAN+rVV10": [-0.2, 3.6, 6.1, 8.0], "rev-vdW-DF2": [0.7, 4.4, 6.8, 8.5], "optB88-vdW": [-0.2, 3.6, 6.2, 8.0], "HSE06-D3(BJ)": [1.2, 4.7, 7.1, 8.8], "ωB97M-V": [0.6, 4.2, 6.7, 8.4], "spread": [1.4, 1.1, 1.0, 0.8]}}, "log10_rate_of_first_reaching_its_product_per_site_per_second": {"r²SCAN+rVV10": [-20.0, -16.3, -13.7, -11.9], "rev-vdW-DF2": [-20.2, -16.4, -13.9, -12.0], "optB88-vdW": [-16.3, -13.3, -11.2, -9.7], "HSE06-D3(BJ)": [-20.3, -16.5, -14.0, -12.1], "ωB97M-V": [-22.8, -18.6, -15.7, -13.5], "spread": [6.5, 5.3, 4.5, 3.8]}, "log10_rate_per_site_per_second_if_it_were_the_only_reaction": {"r²SCAN+rVV10": [-22.8, -17.8, -14.3, -12.0], "rev-vdW-DF2": [-22.2, -17.2, -14.0, -12.0], "optB88-vdW": [-19.1, -14.8, -11.8, -9.9], "HSE06-D3(BJ)": [-22.4, -17.3, -14.1, -12.1], "ωB97M-V": [-23.9, -18.8, -15.7, -13.6], "spread": [4.8, 4.0, 3.9, 3.7]}}, {"equation": "Ru(EtCp)₂ → Ru(EtCp)* + EtCp*, opening one of the face's Si–N bonds", "note": "By r²SCAN+rVV10 at 150 °C its product mostly falls back, so its rate rests on the assumed further step, and would be higher if that is quicker.", "vibrations": "calculated and estimated", "over_its_transition_state_from_the_bound_molecule": {"log10_prefactor_per_second_at_250_C": 12.9, "log10_rate_constant_per_second": {"r²SCAN+rVV10": [-21.5, -14.9, -10.5, -7.2], "rev-vdW-DF2": [-20.5, -14.1, -9.8, -6.6], "optB88-vdW": [-19.2, -13.1, -8.9, -5.9], "HSE06-D3(BJ)": [-21.8, -15.2, -10.7, -7.4], "ωB97M-V": [-23.7, -16.7, -12.0, -8.5], "spread": [4.5, 3.6, 3.1, 2.6]}}, "log10_rate_per_site_per_second_if_it_were_the_only_reaction": {"r²SCAN+rVV10": [-35.3, -31.1, -28.3, -26.3], "rev-vdW-DF2": [-34.5, -30.5, -27.8, -25.8], "optB88-vdW": [-29.8, -26.7, -24.6, -23.1], "HSE06-D3(BJ)": [-34.3, -30.4, -27.7, -25.7], "ωB97M-V": [-36.1, -31.8, -28.9, -26.8], "spread": [6.3, 5.1, 4.3, 3.7]}}]}, "notes_on_the_results": {"doubts": ["The bound molecule comes within 2.4 Å of its periodic image, so its energy includes that contact."]}, "run_times": ["placing of the adsorbate's starts, by geometry alone: 6 s on 4 vCPUs (AMD EPYC).", "relaxations with a learned potential, and not DFT, 2 runs (128 atoms): 2 to 47 s each on one shared H100.", "anneals by molecular dynamics, and relaxations with a learned potential, and not DFT, 3 runs (111 to 128 atoms): 30 to 73 s each on one shared H100.", "search for poses with the learned potential PET-MAD-S 1.6.0 and D3 (128 atoms): 1,409 s on 16 vCPUs (Intel Xeon).", "r²SCAN+rVV10 relaxation, with the learned potential PET-MAD choosing the steps, 13 runs (95 to 128 atoms): 31 to 300 s each on 16 vCPUs (AMD EPYC, Intel Xeon).", "r²SCAN+rVV10 single point, with a search for lower electronic states, 18 runs (95 to 128 atoms): 42 to 433 s each on 16 vCPUs (AMD EPYC, Intel Xeon).", "r²SCAN+rVV10 relaxation of a molecule in the DFT code, with the learned potential PET-MAD choosing the steps (33 atoms): 97 s on 16 vCPUs (AMD EPYC).", "r²SCAN+rVV10 single point of a molecule in the DFT code, with a search for lower electronic states (33 atoms): 42 s on 16 vCPUs (AMD EPYC).", "search for the step's paths with the learned potential PET-MAD and D3(BJ), 2 runs (128 atoms): 12,346 to 31,239 s each on 16 vCPUs (AMD EPYC).", "first guesses at the step's saddles with the learned potential PET-MAD and D3(BJ), 2 runs (128 atoms): 744 to 1,228 s each on 16 vCPUs (AMD EPYC).", "searches for saddles and their ends with a learned potential, and not DFT, 6 runs (128 atoms): 23 to 794 s each on one shared H100.", "turning groups about their bonds, with no energies, 2 runs: 3 to 4 s each on 4 vCPUs (AMD EPYC).", "checks of the proposed structures with the learned potential PET-MAD and D3(BJ), 2 runs (128 atoms): 454 to 3,666 s each on 8 vCPUs (AMD EPYC).", "r²SCAN+rVV10 search for saddles and their ends in the DFT code, with the learned potential PET-MAD choosing the steps, 2 runs (128 atoms): 1,136 to 1,262 s each on 32 vCPUs (AMD EPYC).", "r²SCAN+rVV10 relaxation of a molecule in the DFT code, with the learned potential PET-MAD choosing the steps (17 atoms): 43 s on 8 vCPUs (AMD EPYC).", "r²SCAN+rVV10 single point of a molecule in the DFT code, with a search for lower electronic states (17 atoms): 60 s on 8 vCPUs (AMD EPYC).", "rev-vdW-DF2 single point of a molecule in the DFT code, with a search for lower electronic states (33 atoms): 40 s on 16 vCPUs (AMD EPYC).", "optB88-vdW single point of a molecule in the DFT code, with a search for lower electronic states (33 atoms): 45 s on 16 vCPUs (AMD EPYC).", "HSE06-D3(BJ) single point of a molecule in the DFT code, with a search for lower electronic states (33 atoms): 14 s on one H100.", "ωB97M-V single point of a molecule in the DFT code, with a search for lower electronic states (33 atoms): 135 s on 16 vCPUs (AMD EPYC).", "rev-vdW-DF2 single point of a molecule in the DFT code, with a search for lower electronic states (17 atoms): 25 s on 8 vCPUs (AMD EPYC).", "optB88-vdW single point of a molecule in the DFT code, with a search for lower electronic states (17 atoms): 34 s on 8 vCPUs (AMD EPYC).", "HSE06-D3(BJ) single point of a molecule in the DFT code, with a search for lower electronic states (17 atoms): 38 s on 8 vCPUs (AMD EPYC).", "ωB97M-V single point of a molecule in the DFT code, with a search for lower electronic states (17 atoms): 86 s on 8 vCPUs (AMD EPYC).", "rev-vdW-DF2 single point, with a search for lower electronic states, 2 runs (95 to 128 atoms): 64 to 125 s each on 16 vCPUs (AMD EPYC, Intel Xeon).", "optB88-vdW single point, with a search for lower electronic states, 2 runs (95 to 128 atoms): 53 to 170 s each on 16 vCPUs (AMD EPYC, Intel Xeon).", "HSE06-D3(BJ) single point, with a search for lower electronic states, 2 runs (95 to 128 atoms): 106 to 357 s each on 16 vCPUs (AMD EPYC, Intel Xeon).", "ωB97M-V single point, with a search for lower electronic states, 2 runs (95 to 128 atoms): 602 to 709 s each on 16 vCPUs (AMD EPYC, Intel Xeon).", "rev-vdW-DF2 single points on 4 structures in the DFT code, with a search for lower electronic states (128 atoms): 707 s on 16 vCPUs (Intel Xeon).", "optB88-vdW single points on 4 structures in the DFT code, with a search for lower electronic states (128 atoms): 393 s on 16 vCPUs (AMD EPYC).", "HSE06-D3(BJ) single points on 4 structures in the DFT code, with a search for lower electronic states (128 atoms): 888 s on 16 vCPUs (AMD EPYC).", "ωB97M-V single points on 4 structures in the DFT code, with a search for lower electronic states (128 atoms): 5,125 s on 16 vCPUs (Intel Xeon).", "rev-vdW-DF2 single points on 5 structures in the DFT code, with a search for lower electronic states (128 atoms): 245 s on 16 vCPUs (AMD EPYC).", "optB88-vdW single points on 5 structures in the DFT code, with a search for lower electronic states (128 atoms): 877 s on 16 vCPUs (Intel Xeon).", "HSE06-D3(BJ) single points on 5 structures in the DFT code, with a search for lower electronic states (128 atoms): 2,523 s on 16 vCPUs (Intel Xeon).", "ωB97M-V single points on 5 structures in the DFT code, with a search for lower electronic states (128 atoms): 5,436 s on 16 vCPUs (AMD EPYC).", "r²SCAN+rVV10 force constants by finite differences in the DFT code, 13 runs (33 to 128 atoms): 87 to 1,411 s each on 16 vCPUs (AMD EPYC, Intel Xeon).", "r²SCAN+rVV10 force constants by finite differences in the DFT code (17 atoms): 556 s on 8 vCPUs (AMD EPYC)."]}